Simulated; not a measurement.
{"formula": "Sc4FeRh", "space_group": "C2/c", "property": "magnetic ground state among collinear orders", "method": {"name": "r²SCAN", "program": "dft", "known_error": "On metals of V to Ni other than oxides and halides in our tests, it told rightly whether a magnet has a net moment or is an antiferromagnet in 82 of 96, made strong magnets' net moments 14% too large on average, and gave moments to 13 of 22 that have no magnetic order. Its competing phases and elements may have used any of our builds. Put on one zero, their energies agreed within 0.13 meV per atom in nine of ten, but about one magnetic run in fifty ended in another state."}, "notes": ["The moments are spins alone, and a site's is that within a sphere whose radius is about 0.4 of its atom's shortest bond.", "A label such as Sc1 counts that element's sites, in the structure's order.", "r²SCAN puts the magnetic metals Cr, Fe and Co too low in energy beside many of their compounds, so one that has been made can seem unstable, most of all where that element is among its competing phases.", "Plain r²SCAN's moments in the antiferromagnetic metals that we tested were about right where the measured ones are large, but 1 to 2 μB too high where those are about 2 μB or less. Plain r²SCAN also gives moments, small or large, to many metals that have no magnetic order."], "caution": "Some of these results are doubtful; see the notes after them.", "values": {"magnetic_order": "antiferromagnetic", "kind_of_order_is_decided_in_this_method": true, "net_moment_μB_per_formula_unit": 0.0, "site_moments_μB": {"Sc1": [0.29, -0.29], "Sc2": [0.26, -0.26], "Fe": [2.0, -2.0]}, "list_of_orders": [{"order": "the ground state's order (spins opposed in none of the Fe–Fe pairs at 2.78 Å and all at 7.03 Å)", "energy_meV_per_magnetic_atom": -5.8}, {"order": "parallel spins on Fe", "energy_meV_per_magnetic_atom": 0}, {"order": "spins opposed in none of the Fe–Fe pairs at 2.78 Å and half at 7.03 Å", "energy_meV_per_magnetic_atom": 15.1}, {"order": "spins opposed in half of the Fe–Fe pairs at 2.78 Å and none at 7.03 Å", "energy_meV_per_magnetic_atom": 103}, {"order": "spins opposed in all of the Fe–Fe pairs at 2.78 Å and all at 7.03 Å", "energy_meV_per_magnetic_atom": 135}]}, "structure": {"cell": {"a": 8.258, "b": 12.191, "c": 5.523, "beta": 120.57}, "sites": [["Sc", "8f", 0.128, 0.1773, 0.0978], ["Sc", "8f", 0.1973, 0.4364, 0.2797], ["Fe", "4e", 0, 1.0012, 0.25], ["Rh", "4e", 0, 0.64, 0.25]], "relaxed_in": "r²SCAN", "starting_structure": "a calculated one from the Alexandria database"}, "ground_state": {"method": "r²SCAN", "program": "dft", "energy_above_hull_meV_per_atom": 107}, "notes_on_the_results": {"notes": ["By their coarse meshes of k-points, the list's energies can be several meV off.", "Spins are parallel out to 5.52 Å, and opposed in all of the Fe–Fe pairs at 7.06 Å and in all at 7.11 Å. The spins form alternating (010) layers, 6.1 Å apart.", "This is the lowest state found from 17 collinear starts. The list's distances and energies, per Fe, are from rougher runs with fewer k-points, on the structure relaxed from parallel spins. With the two compared states relaxed and with the full k-points, this state lies 7.3 meV per Fe below the state whose large Fe spins are parallel. The list leaves out further states, from +104 up."]}}